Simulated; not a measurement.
{"formula": "NaFeO2", "space_group": "P4_12_12", "property": "magnetocrystalline anisotropy and orbital moments", "method": {"name": "r²SCAN with spin–orbit coupling, in the projected form, by second variation, without the spins' canting", "program": "dft", "known_error": "On insulators with first-row d³ or high-spin d⁵ ions in our tests, it missed the measured anisotropy by up to 0.35 meV per magnetic atom. On eight of those in the DFT code, second variation missed by up to 0.13 meV, which was half of that crystal's measured value, and gave the wrong sign for one with a tiny anisotropy. r²SCAN has no unique form for spins that can tilt. On 60 random magnets with small cells, in the DFT code but with older PAW data and coarser k-meshes, the spin–orbit part in its multicollinear form, which we trust less, differed from the projected form's by a median of 21%, and had the other sign for 6."}, "notes": ["In the calculated order, spins are opposed in all of the Fe–Fe pairs at 3.39 Å and in none at 4.63 Å. The real crystal's pattern can be another.", "Spin–orbit coupling is added to the collinear state by second variation. In r²SCAN the spin moments within atomic spheres are Fe ±3.55 μB. This calculation leaves out the U, so its moments and gap differ from the ground state's. Without spin–orbit coupling, and on a rough k-mesh, the gap is about 2.7 eV.", "The anisotropy is for 0 K, and includes the dipolar energy. We haven't tested the orbital moments against measurements.", "The remaining notes are on the crystal's structure and ground state.", "A real form can lie above another if it is made at high pressure or temperature. DFT can also misrank two forms, as r²SCAN puts rutile above anatase, and hcp Co above bcc.", "In our tests on oxides, the gap in r²SCAN with a U missed measured ones by 0.5 eV on average, and was about as often too wide as too narrow.", "r²SCAN+U can choose the wrong magnetic order, or give one to a crystal that really has none."], "caution": "Some of these results are doubtful; see the notes after them.", "values": {"anisotropy_constant_MJ_per_m3": -0.023, "anisotropy_energy_meV_per_magnetic_atom": -0.0078, "easy_plane_at_right_angles_to": "c", "direction_is_clear_of_the_known_error": false, "orbital_moments_μB": {"spins along c": {"Fe": 0.016}, "spins along a": {"Fe": 0.016}}}, "structure": {"cell": {"a": 5.562, "c": 7.185}, "sites": [["Na", "4a", 0.198, 0.198, 0], ["Fe", "4a", 0.8141, 0.8141, 0], ["O", "8b", 0.1464, 0.7783, 0.9636]], "relaxed_in": "r²SCAN+U (U = 2.5 eV on Fe)", "starting_structure": "a calculated one from the Materials Project"}, "ground_state": {"method": "r²SCAN+U", "program": "dft", "energy_above_hull_meV_per_atom": 10, "magnetic_order": "antiferromagnetic"}, "notes_on_the_results": {"notes": ["The spins come out lying in the plane at right angles to c. Along c they cost 0.0078 meV per magnetic atom more, so K = −0.0225 MJ/m³, to within about 0.0002 from the k-points and their smearing. K is less than semilocal functionals usually miss by in an insulator, so which direction is easier isn't settled.", "In meV per magnetic atom, the energy along a less that along c is made of −0.0182 from spin–orbit coupling in second variation and +0.0104 from the dipolar fields between the atoms (without a sample's shape). Half the change in each element's spin–orbit energy is Na +0.0005, Fe −0.0182, O −0.0002. That splits what two elements cause together equally between them, and would add up to the first part if second order were exact.", "Orbital moments are means over a site's atoms, projected on orthogonalised (Löwdin) atomic orbitals, in second variation, and positive where parallel to the atom's spin.", "The dipolar part is summed over the spin density of the run without spin–orbit coupling. It leaves out each atom's field on itself, taking an atom to be all the points that lie nearest to it. With touching spheres as the atoms, it would be +0.0072 meV per magnetic atom, in place of +0.0104.", "In its projected form, r²SCAN sees the spin density only along the direction that is being tested, so a tilt of the spins away from that direction has no exchange field. Symmetry lets the spins cant when they lie along some of these directions. The projected form leaves out the energy of that canting, which can exceed the whole anisotropy, and reverse its sign. Second variation in the multicollinear form, which includes canting but can also give an ion a false anisotropy, above all one of spin ½, would make the whole energy along a less that along c −0.0169 meV per magnetic atom, in place of −0.0078.", "The finest k-mesh has 432 points, with a smearing of 0.05 eV. The directions are compared by their free energies at that smearing. The PAW data and the cutoff, of 594 eV, are the defaults of the DFT code.", "The remaining notes are on the crystal's structure and ground state.", "The crystal lies 10 meV per atom above another structure of this formula, one from the Materials Project in space group R-3m."]}, "run_times": {"this_property": ["r²SCAN single point (16 atoms, 54 k-points, spin-polarised): 64 s on 4 vCPUs (Intel Xeon).", "NumPy and SciPy, dipolar sum over the spin density: 30 s on 4 vCPUs (Intel Xeon).", "r²SCAN single point with force-theorem magnetic anisotropy, continued from the converged state, 2 runs (16 atoms, 54 k-points, 432-point k-mesh for the non-self-consistent bands, spin-polarised): 7.6 to 9.3 min each on 4 vCPUs (Intel Xeon).", "Together these used 74 vCPU-minutes."]}}